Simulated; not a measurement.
{"formula": "Cd2SnSiAs4", "space_group": "I-4", "property": "lattice thermal conductivity", "of": {"temperature_K": 300}, "method": {"name": "the phonons' Boltzmann equation with three-phonon, four-phonon and isotope scattering, and wave-like tunnelling between branches, on forces from r²SCAN+rVV10", "program": "The DFT code, phono3py 4.13 and FourPhonon 1.3, with our own scripts for the force constants", "known_error": "In our test of r²SCAN near 300 K on 44 crystals that are bonded in three dimensions, it lay typically 13% above single crystals' measured values and 50% above polycrystals', and one in ten was off by a factor of 2."}, "notes": ["Sn and Si are ordered here on sites with like surroundings, over which a real sample may mix them at random. The conductivity is the ordered model's. Scattering by disorder is left out, so the disordered alloy's may be several times lower, above all where it mixes unlike masses.", "The conductivity is a mean over directions, for the perfect lattice as it is at 0 K, whether or not that survives to this temperature.", "The force constants were fitted to the forces in 178 randomly displaced supercells, with Born charges found by perturbation theory with r²SCAN.", "The strongest bonds set the cubic forces' share, which says little of a loosely held atom.", "The carriers' medians are weighted by the heat that each mode carries, and that of the free path needn't be the product of the other two. These medians follow whichever modes still carry the heat, so more scattering can raise them.", "Branches are counted from the lowest at each wavevector.", "The phonons' mesh has 1,210 wavevectors, and a listed mode's share of the heat is that of all its equivalent wavevectors together. The modes nearest Γ also stand for the longer waves that the mesh misses, so their shares, and those of the lowest frequencies, depend on the mesh. The four-phonon rates are sampled at random, so the lifetime and share of a mode that is scattered mostly that way can be far off.", "Tunnelling between branches is in the conductivity, and is left out of the shares of the heat and of the medians.", "The grains' walls are taken to scatter every phonon. The values by axis within one grain have the bulk crystal's tunnelling.", "An element's sites are numbered in the order in which the structure lists them.", "Wavevectors q are in the reciprocal axes of the conventional cell.", "The values leave out spin–orbit coupling."], "caution": "The crystal's structure or ground state is in some doubt; see the notes after the results.", "values": {"conductivity_W_per_m_K": 6.0, "conductivity_by_axis_W_per_m_K": {"a": 6.2, "b": 6.2, "c": 5.6}, "isotopically_pure_conductivity_W_per_m_K": 6.1, "conductivity_in_100_nm_grains_W_per_m_K": 2.5, "conductivity_by_axis_within_one_100_nm_grain_W_per_m_K": {"a": 2.7, "b": 2.7, "c": 2.2}, "frequency_below_which_heat_is_carried_in_100_nm_grains_cm-1": {"50%": 46, "90%": 107}, "percent_of_heat_by_the_lowest_three_branches_in_100_nm_grains": 53, "lattice_thermal_diffusivity_mm2_per_s": 4.0, "isochoric_heat_capacity_MJ_per_m3_K": 1.5, "heat_carriers": {"median_free_path_nm": 210, "median_speed_km_per_s": 2.1, "median_lifetime_ps": 78, "percent_of_heat_capacity_that_carries_half_the_heat": 0.39}, "frequency_below_which_heat_is_carried_cm-1": {"50%": 28, "90%": 76}, "percent_of_heat_by_frequency_cm-1": {"0 to 20": 24, "20 to 40": 46, "40 to 60": 14, "60 to 80": 7, "80 to 100": 3, "100 to 120": 2, "over 120": 3}, "percent_of_heat_by_branch": {"1": 30, "2": 26, "3": 21, "4": 2, "5": 7, "6": 3, "7 to 24": 10}, "modes_that_carry_the_most_heat": [{"branch": 3, "at": "q = (1/11, 0, 0)", "equivalent_wavevectors": 4, "frequency_cm-1": 21, "speed_km_per_s": 4.1, "lifetime_ps": 220, "percent_of_heat": 7.2}, {"branch": 2, "at": "q = (1/11, 0, 0)", "equivalent_wavevectors": 4, "frequency_cm-1": 14, "speed_km_per_s": 2.5, "lifetime_ps": 420, "percent_of_heat": 5.2}, {"branch": 3, "at": "q = (0, 0, 1/5)", "equivalent_wavevectors": 2, "frequency_cm-1": 23, "speed_km_per_s": 3.8, "lifetime_ps": 240, "percent_of_heat": 4.1}, {"branch": 3, "at": "q = (1/11, 0, 1/5)", "equivalent_wavevectors": 8, "frequency_cm-1": 33, "speed_km_per_s": 4.0, "lifetime_ps": 68, "percent_of_heat": 4.1}, {"branch": 1, "at": "q = (1/11, 0, 1/5)", "equivalent_wavevectors": 8, "frequency_cm-1": 13, "speed_km_per_s": 1.7, "lifetime_ps": 300, "percent_of_heat": 3.4}, {"branch": 1, "at": "q = (1/11, 0, 0)", "equivalent_wavevectors": 4, "frequency_cm-1": 12, "speed_km_per_s": 2.4, "lifetime_ps": 280, "percent_of_heat": 3.1}, {"branch": 2, "at": "q = (1/11, 0, 1/5)", "equivalent_wavevectors": 8, "frequency_cm-1": 20, "speed_km_per_s": 2.5, "lifetime_ps": 110, "percent_of_heat": 2.5}, {"branch": 3, "at": "q = (1/11, 1/11, 0)", "equivalent_wavevectors": 4, "frequency_cm-1": 31, "speed_km_per_s": 4.1, "lifetime_ps": 78, "percent_of_heat": 2.3}], "heat_capacity_weighted_anharmonic_linewidth_percent_of_frequency": 1.3, "cubic_forces_at_classical_thermal_displacements_percent_of_harmonic": 18, "four_phonon_percent_of_heat_carrying_phonons_scattering": 15, "tunnelling_percent_of_conductivity": 1}, "structure": {"cell": {"a": 6, "c": 11.447}, "sites": [["Cd", "2a", 0, 0, 0], ["Cd", "2c", 0, 0.5, 0.25], ["Sn", "2b", 0, 0, 0.5], ["Si", "2d", 0, 0.5, 0.75], ["As", "8g", 0.2279, 0.2697, 0.6333]], "relaxed_in": "r²SCAN+rVV10", "starting_structure": "a calculated one, made by putting other elements into a structure from the Materials Project or the Crystallography Open Database and relaxing it with the learned potential PET-OMat"}, "ground_state": {"method": "r²SCAN+rVV10", "program": "dft", "energy_above_hull_meV_per_atom": 2, "magnetic_order": "none"}, "notes_on_the_results": {"notes": ["The conductivity would be 19% higher without four-phonon scattering, and 1% lower in the relaxation-time approximation.", "Our own correction for the longest sound waves, which phono3py's mesh samples poorly, gives 17% of the conductivity.", "By the fitted force constants, the lowest optical mode at Γ is 44 cm⁻¹, moving the atoms mostly perpendicular to c, with 60% of its kinetic energy on Cd (35% on Cd2 and 25% on Cd1) and 32% on As; and the lowest mode of the waves that double the cell, at the zone-boundary point q = (0, 0, 1), is 39 cm⁻¹, moving the atoms mostly perpendicular to c, with 67% of its kinetic energy on Cd (42% on Cd2 and 24% on Cd1) and 32% on As. Under 40 cm⁻¹ the fit can be off by tens of cm⁻¹, and can hide a weak instability.", "A separate calculation of its harmonic spectrum, by frozen waves, found no imaginary mode at its own wavevectors.", "The remaining notes are on the crystal's structure and ground state.", "At its size, the gap in r²SCAN+rVV10 is typically 20 to 40% too narrow, by our tests, and can be under half the real one."]}, "run_times": {"this_property": ["Drawing of randomly displaced supercells: 2 s on 4 vCPUs (AMD EPYC).", "r²SCAN+rVV10 single point, 144 runs: from 8 s (40 atoms, 6 k-points) to 26 s (40 atoms, 16 k-points) on 16 vCPUs (AMD EPYC), summing to 32 min.", "r²SCAN+rVV10 single point, 38 runs (24 atoms): from 19 s (9 k-points) to 27 s (12 k-points) on 4 vCPUs (AMD EPYC), summing to 15 min.", "r²SCAN DFPT permittivity and Born charges with their ground state (8 atoms, 200 k-points, further k-points of its own for the field's response): 2.1 min on 16 vCPUs (AMD EPYC).", "phono3py and FourPhonon, phonon Boltzmann transport with three-phonon scattering and randomly sampled four-phonon processes, after a fit of force constants to given forces (8 atoms, 1,210 three-phonon q-points): 2.6 min on 16 vCPUs (AMD EPYC).", "Together these used 11 vCPU-hours."]}}